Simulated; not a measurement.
{"formula": "Fe5Pt3", "space_group": "Cmmm", "property": "magnetocrystalline anisotropy and orbital moments", "method": {"name": "r²SCAN with spin–orbit coupling, in the projected form, by second variation, summed by tetrahedra, without the spins' canting", "program": "dft", "known_error": "On 20 ferromagnetic metals in our tests, given their measured structures and orders, it had the measured easy direction for 16 and the anisotropy constant within a factor of two for 10, but another order can reverse its sign. r²SCAN has no unique form for spins that can tilt. On 60 random magnets with small cells, in the DFT code but with smearing, older PAW data and coarser k-meshes, the spin–orbit part in its multicollinear form, which we trust less, differed from the projected form's by a median of 21%, and had the other sign for 6."}, "notes": ["The anisotropy field is 2K/M, the magnetic hardness is √(K/μ₀M²), and the bound on the energy product is for a coercivity as large as that field.", "With so heavy an element, second variation can be a third off a self-consistent result.", "The anisotropy is for 0 K, and includes the dipolar energy. We haven't tested the orbital moments against measurements.", "An element's sites are numbered as they come in the structure.", "The remaining notes are on the crystal's structure and ground state.", "r²SCAN puts the magnetic metals Cr, Fe and Co too low in energy beside many of their compounds, so one that has been made can seem unstable, most of all where that element is among its competing phases.", "r²SCAN can give a metal moments that are too large, or that the real one lacks, and can choose the wrong order."], "values": {"anisotropy_constant_MJ_per_m3": 5.48, "anisotropy_energy_meV_per_magnetic_atom": 0.74, "easy_axis": "a", "hard_axis": "b", "direction_is_clear_of_the_k_point_error": true, "anisotropy_field_T": 7.8, "magnetic_hardness_parameter": 1.49, "bound_on_the_energy_product_kJ_per_m3": 621, "spin_magnetisation_T": 1.77, "orbital_moments_μB": {"spins along a": {"Fe1": 0.091, "Fe2": 0.063, "Fe3": 0.081, "Pt1": 0.082, "Pt2": 0.088}, "spins along c": {"Fe1": 0.073, "Fe2": 0.069, "Fe3": 0.074, "Pt1": 0.076, "Pt2": 0.092}}}, "structure": {"cell": {"a": 7.597, "b": 7.423, "c": 3.85}, "sites": [["Fe", "2a", 0, 0, 0], ["Fe", "4e", 0.25, 0.25, 0], ["Fe", "4h", 0.2601, 0, 0.5], ["Pt", "2b", 0.5, 0, 0], ["Pt", "4j", 0, 0.2362, 0.5]], "relaxed_in": "r²SCAN", "starting_structure": "a calculated one from the Alexandria database"}, "ground_state": {"method": "r²SCAN", "program": "dft", "energy_above_hull_meV_per_atom": 32, "magnetic_order": "ferromagnetic"}, "notes_on_the_results": {"notes": ["Spin–orbit coupling is added to the collinear state by second variation. In r²SCAN the spin moments within atomic spheres are Fe1 3.15, Fe2 3.15, Fe3 3.21, Pt1 0.40, Pt2 0.41 μB. The magnetic atoms are taken to be those of Fe1, Fe2 and Fe3.", "The easiest direction is a. Spins along c cost 0.74 meV per magnetic atom more, and along b, the hardest, 1.10. The barrier between the first two is K = 5.48 MJ/m³, to within about 0.11 from the k-points and how they are summed.", "In meV per magnetic atom, the energy along c less that along a is made of +0.77 from spin–orbit coupling in second variation with smearing, −0.01 from removing the smearing and −0.02 from the dipolar fields between the atoms (without a sample's shape). Half the change in each element's spin–orbit energy is Fe −0.05, Pt +0.74. That splits what two elements cause together equally between them, and would add up to the first part if second order were exact.", "Orbital moments are means over a site's atoms, projected on orthogonalised (Löwdin) atomic orbitals, in second variation, and positive where parallel to the atom's spin.", "The dipolar part is summed over the spin density of the run without spin–orbit coupling. It leaves out each atom's field on itself, taking an atom to be all the points that lie nearest to it.", "In its projected form, r²SCAN sees the spin density only along the direction that is being tested, so a tilt of the spins away from that direction has no exchange field. Symmetry lets the spins cant when they lie along some of these directions. The projected form leaves out the energy of that canting, which can exceed the whole anisotropy, and reverse its sign.", "The finest k-mesh has 11,664 points. The directions' energies are summed on it by tetrahedra, which have no smearing but converge more slowly with the k-mesh. The density, the spin and orbital moments and the elements' shares have a Gaussian smearing of 0.1 eV. The PAW data and the cutoff, of 627 eV, are the defaults of the DFT code."]}, "run_times": {"this_property": ["r²SCAN single point (8 atoms, 432 k-points, spin-polarised): 30 s on 4 vCPUs (Intel Xeon).", "NumPy and SciPy, dipolar sum over the spin density: 5 s on 4 vCPUs (Intel Xeon).", "r²SCAN single point with force-theorem magnetic anisotropy, continued from the converged state, 2 runs (8 atoms, 432 k-points, spin-polarised): 5.0 min (3,456-point k-mesh for the non-self-consistent bands) and 12 min (11,664-point k-mesh for the non-self-consistent bands) on 4 vCPUs (Intel Xeon).", "Together these used 70 vCPU-minutes."]}}